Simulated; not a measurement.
{"formula": "CsRe3Se4Br2", "space_group": "P2_1/c", "property": "effective masses", "method": {"name": "r²SCAN+rVV10 without spin–orbit coupling or phonons, as the bare bands' conductivity masses, averaged over each edge's carriers at 300 K", "program": "The DFT code and BoltzTraP2 26.3.1", "known_error": "We have no test on bands as narrow as its holes', whose masses depend strongly on the functional, and whose real carriers often hop as small polarons, while in our tests the electrons' masses of 12 semiconductors were 8% off HSE06's."}, "notes": ["A carrier's mass is the harmonic mean over directions.", "The distance to the next band is the least at one k-point, among the states within 0.1 eV of the edge.", "Spin–orbit coupling on its heavy atoms can change the masses markedly.", "Spin–orbit coupling splits a degenerate valence top, and can make the holes' density-of-states mass lighter.", "Values are capped at 50 mₑ. A heavier mass is only rough, and the interpolation's noise can make it far too light.", "Coordinates of k are in the reciprocal axes of the conventional cell.", "The remaining notes are on the crystal's structure and ground state.", "The gap in r²SCAN+rVV10 is typically 20 to 30% too narrow, by our tests."], "structure": {"cell": {"a": 6.573, "b": 18.624, "c": 9.945, "beta": 115.35}, "sites": [["Cs", "4e", 0.042, 0.1892, 0.0477], ["Re", "4e", 0.1438, 0.58, 0.1115], ["Re", "4e", 0.174, 0.0609, 0.6541], ["Re", "4e", 0.2115, 0.0046, 0.4261], ["Se", "4e", 0.1045, 0.522, 0.3307], ["Se", "4e", 0.1785, 0.6288, 0.8844], ["Se", "4e", 0.237, 0.1383, 0.466], ["Se", "4e", 0.4835, 0.0149, 0.2966], ["Br", "4e", 0.3305, 0.695, 0.2549], ["Br", "4e", 0.4081, 0.147, 0.8636]], "relaxed_in": "r²SCAN+rVV10", "starting_structure": "a measured one from the Crystallography Open Database"}, "values": {"electron_mass_mₑ": 1.2, "electron_masses_by_direction_mₑ": {"at 7° from a": 0.62, "at 7° from the normal to the ab plane": 1.2, "along b": "over 50"}, "electron_density_of_states_mass_mₑ": 2.4, "effective_density_of_conduction_states_at_300_K_per_cm3": 9.3e+19, "conduction_bottom_at": "zone-boundary point k = (0.5, 0.5, −0.5)", "distance_to_the_next_conduction_band_eV": 0.0, "hole_mass_mₑ": 3.3, "hole_masses_by_direction_mₑ": {"at 7° from the normal to the bc plane": 1.4, "at 7° from c": 5.2, "along b": "over 50"}, "hole_density_of_states_mass_mₑ": 7.8, "effective_density_of_valence_states_at_300_K_per_cm3": 5.5e+20, "valence_top_at": "near k = (0.2, 0.5, −0.4)", "distance_to_the_next_valence_band_eV": 0.0}, "ground_state": {"method": "r²SCAN+rVV10", "program": "dft", "energy_above_hull_meV_per_atom": 0, "magnetic_order": "none"}, "notes_on_the_results": {"notes": ["Electrons, whose edge lies at the zone-boundary point k = (0.5, 0.5, −0.5): 0.62 mₑ at 7° from a, 1.20 at 7° from the normal to the ab plane and 100 along b, with a harmonic mean of 1.23. Their density-of-states mass, with all bands and valleys, is 2.39 mₑ. Two bands meet at the edge, to within 5 meV.", "Holes, whose edge lies at a point near k = (0.2, 0.5, −0.4): 1.40 mₑ at 7° from the normal to the bc plane, 5.18 at 7° from c and 140 along b, with a harmonic mean of 3.28. Their density-of-states mass, with all bands and valleys, is 7.85 mₑ. Two bands meet at the edge, to within 5 meV."]}, "run_times": {"this_property": ["r²SCAN+rVV10 single point with band energies, 7 runs (40 atoms, 10 k-points): from 13 s (bands at 2 k-points) to 15 min (bands at 320 k-points) on 16 vCPUs (Intel Xeon), summing to 37 min.", "BoltzTraP2, band interpolation and Boltzmann transport (40 atoms, 12 bands, 595 irreducible k-points): 9 s on 4 vCPUs (Intel Xeon).", "Together these used 10 vCPU-hours."]}}